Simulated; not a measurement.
{"material": "amorphous SiO₂/largely crystalline HfO₂ with an oxide layer of 50% Dy and 50% Sr", "family": "dipole layers between amorphous silica and largely crystalline hafnia", "design": {"dopant": "Dy", "codopant": "Sr", "share": 50}, "added_cations_1e14_per_cm2": {"Dy": 3.63, "Sr": 3.63}, "method": "Learned potentials made this structure. NEP89 quenched the two films, and PET-MAD relaxed them, and then, with every mass set to 25 u, melted the middle of the stack at 5000 K, held it at 3200 K for 4.5 ps, cooled it to 1400 K in 9 ps and then to 100 K, and relaxed it. r²SCAN in our DFT code at 500 eV (PAW, Γ point, dipole correction) then relaxed it for up to 12 steps, towards 0.12 eV/Å. Atoms tagged 0 stayed where the potentials put them, and those tagged 2 moved as one body. The undoped stacks' and crystalline oxides' values were calculated beforehand in our DFT code, with the same PAW files. A threshold shift is the vacuum step of a blank, which is the same stack with a layer of HfO₂, less this stack's. The learned potential is poor for open 4f shells, so it melted Y in place of Dy, and only the DFT relaxation tells the two apart. There Dy is trivalent, with its 4f electrons held in the core, so their levels are left out of the gap.", "check_against_measurements": "This method missed its check: for six elements, differences between mean shifts were 0.32 V off, where 0.25 was allowed and predicting no change gives 0.44. That supports a large change's direction, and not its size. The other quantities are unchecked. Measured with Dy alone, in other stacks: about −0.25 V from a 1 nm cap, of which an unknown share reached the interface (Van Elshocht et al., Journal of Vacuum Science and Technology B 27, 209, 2009). Measured with Sr alone, in other stacks: the most negative of five caps of unknown dose (Kirsch et al., Applied Physics Letters, 2008), whose shifts were 0.25 to 0.6 V in size (Sivasubramani et al., VLSI Symposium 2007).", "limits": "There is no silicon channel, gate metal or fixed charge, and the layer was put at the interface by hand. The potentials have no explicit long-range electrostatics. PET-MAD's energies favour large dipoles more than r²SCAN's do, so it probably exaggerates differences between layers. The slab's free faces can set its gap. The melt's height is fixed by an assumed volume for each oxide, which the added thickness mostly repeats.", "note": "This is one small glass. Its step scatters from glass to glass by 0.6 to 1.2 V, depending on the layer, so only the mean of many is a prediction. A state's shares are as our DFT code divides it among the atoms, and another division would give other shares.", "caution": "Some of these results are doubtful; see the notes after them.", "zero_of_the_shifts": "The blank only adds HfO₂ to HfO₂, which should shift nothing, yet its vacuum step lies 0.26 ± 0.05 V from that of the stack with no layer, for an unknown cause. So the zero of these shifts is unsure by about that much, and those from the blank were mostly more negative than the measured ones.", "threshold_shift_of_all_cells_V": {"mean": -0.905, "standard_error": 0.085, "cells": 127, "mean_from_the_stack_with_no_layer": -0.65}, "r2SCAN": {"vacuum_step_hafnia_less_silica_eV": -0.119, "slab_gap_eV": 3.8, "highest_filled_state_shares": {"O": 0.95, "Si": 0.0, "Hf": 0.05, "Dy": 0.0, "Sr": 0.0}, "lowest_empty_state_shares": {"O": 0.65, "Si": 0.2, "Hf": 0.06, "Dy": 0.02, "Sr": 0.07}, "threshold_shift_V": -1.474, "largest_force_left_eV_per_angstrom": 0.291, "dopants": {"Dy": {"effective_coordination_number": 5.48, "oxygen_bond_angstrom": 2.298, "share_of_its_oxygens_on_Si": 0.44, "share_of_its_oxygens_on_Hf": 0.56}, "Sr": {"effective_coordination_number": 5.07, "oxygen_bond_angstrom": 2.554, "share_of_its_oxygens_on_Si": 0.42, "share_of_its_oxygens_on_Hf": 0.58}}, "Si_O_Si_bridges": 44, "oxygens_on_one_Si": 8, "O_O_bonds": 0}, "structure_from_the_learned_potentials": {"cell_angstrom": [10.5, 10.5, 29.0], "elements": "O O O Si O Si O Si O O O Si Si O Si O Si O O Si O O O Si Si O O O Si Si O Si O Si O Si O Si O Si O O Si O Si O O O O Si O O O O O O O O O O Si O Si O Si O O O O O Si O O O O O Hf O Hf Hf Hf Hf O O O O Hf O O Hf O O Hf O O Hf O O Hf O O O Hf O O O O Hf O Hf Hf O O O Hf O Hf O Hf O Hf O O Hf O O O O O O O O O O Hf Hf O Hf O Hf O O Hf O O Dy Sr O O O O O O O Dy Dy Sr Sr O O Dy Sr", "tags": "000101100101110000010110110111000110101010011011010010101100001101010001111121112211212122222212221121112121221222111212111222212112112122122112111111111111111111", "positions_angstrom": [[5.747, 2.725, 7.611], [1.735, 3.892, 5.642], [0.318, 4.396, 7.788], [6.342, 2.938, 9.077], [6.294, 5.914, 7.471], [3.79, 4.224, 10.558], [3.039, 2.867, 11.143], [0.259, 4.372, 6.161], [9.318, 0.576, 5.38], [7.57, 5.665, 12.588], [5.131, 6.697, 5.375], [9.376, 9.015, 10.929], [1.216, 4.846, 9.128], [0.985, 1.627, 11.827], [8.843, 1.992, 6.04], [10.344, 5.91, 5.758], [7.461, 5.685, 8.573], [9.013, 8.357, 6.02], [1.593, 8.544, 7.744], [6.571, 10.366, 10.33], [6.5, 4.325, 5.42], [5.641, 9.224, 9.624], [9.862, 10.083, 12.051], [5.953, 2.95, 6.022], [1.436, 8.021, 9.266], [8.882, 7.63, 11.575], [3.918, 0.04, 8.607], [0.674, 3.969, 10.418], [8.255, 5.304, 14.062], [4.188, 8.96, 8.947], [9.634, 3.344, 5.551], [9.035, 6.769, 6.222], [1.346, 0.962, 8.413], [1.498, 3.165, 11.594], [6.781, 9.63, 14.22], [6.416, 5.857, 5.841], [0.198, 8.764, 10.009], [2.049, 9.017, 6.262], [6.665, 1.46, 9.765], [10.226, 0.905, 8.444], [7.159, 6.398, 10.025], [4.352, 7.884, 7.714], [3.193, 3.701, 6.37], [1.054, 6.448, 9.307], [7.403, 6.938, 11.565], [0.735, 9.336, 5.404], [2.932, 8.399, 9.866], [2.848, 4.634, 9.275], [9.304, 1.963, 7.61], [5.81, 9.287, 13.033], [8.743, 6.346, 7.795], [9.842, 10.011, 7.717], [4.563, 1.039, 15.685], [4.4, 3.028, 5.457], [8.045, 9.682, 10.229], [3.531, 5.275, 6.851], [5.283, 3.647, 10.116], [3.863, 5.272, 11.749], [7.236, 1.981, 5.705], [2.794, 10.474, 6.369], [9.833, 9.723, 6.117], [7.792, 6.409, 5.267], [9.945, 1.134, 11.571], [8.982, 2.099, 12.408], [3.943, 6.858, 6.477], [9.76, 1.161, 9.96], [7.516, 4.09, 8.89], [9.889, 5.293, 14.213], [2.828, 7.73, 5.664], [3.059, 2.506, 7.492], [2.815, 0.906, 7.722], [5.991, 0.06, 11.857], [7.516, 7.268, 17.878], [7.862, 6.297, 15.274], [9.214, 9.685, 16.383], [2.045, 2.939, 19.995], [0.52, 5.526, 23.303], [5.611, 8.18, 20.074], [0.156, 0.594, 16.493], [8.67, 9.066, 18.255], [2.27, 8.191, 22.198], [7.518, 5.527, 23.303], [1.994, 6.887, 15.002], [5.817, 2.631, 20.092], [7.52, 6.779, 21.719], [2.302, 5.516, 19.14], [9.269, 8.19, 22.201], [5.798, 5.506, 20.09], [7.517, 4.055, 21.915], [5.766, 2.939, 22.205], [0.518, 9.305, 21.915], [9.267, 4.379, 23.73], [7.52, 0.274, 23.309], [7.517, 1.528, 21.727], [7.219, 10.27, 18.334], [0.519, 0.274, 23.309], [5.773, 9.627, 23.73], [2.269, 4.377, 23.732], [4.391, 2.949, 15.896], [9.141, 7.917, 20.006], [7.521, 9.308, 21.912], [9.15, 2.236, 16.505], [7.688, 6.285, 19.683], [7.563, 4.54, 18.317], [5.764, 1.571, 23.681], [3.659, 8.265, 17.84], [2.267, 6.819, 23.67], [2.17, 3.81, 18.041], [5.768, 6.822, 23.673], [4.017, 5.527, 23.301], [6.221, 6.025, 16.459], [4.015, 4.053, 21.913], [9.267, 9.626, 23.733], [9.27, 1.569, 23.681], [5.637, 3.987, 18.768], [9.467, 5.286, 19.718], [1.904, 9.124, 18.368], [2.266, 1.567, 23.684], [0.575, 6.456, 19.611], [5.766, 4.381, 23.727], [0.849, 1.364, 19.703], [4.006, 2.98, 17.998], [4.846, 6.566, 15.179], [2.266, 2.936, 22.208], [0.518, 6.778, 21.718], [4.019, 6.779, 21.718], [2.271, 9.625, 23.728], [7.852, 3.751, 14.244], [9.271, 6.82, 23.675], [0.413, 7.602, 17.946], [2.21, 7.903, 20.063], [0.518, 1.527, 21.726], [0.25, 4.798, 17.404], [2.488, 0.173, 19.424], [9.267, 2.939, 22.207], [4.181, 6.938, 19.503], [4.016, 1.528, 21.726], [5.771, 8.191, 22.199], [2.646, 4.002, 15.981], [4.021, 0.274, 23.308], [4.023, 9.307, 21.914], [9.559, 2.518, 19.799], [9.323, 3.524, 18.141], [0.519, 4.054, 21.916], [1.789, 9.773, 16.428], [3.17, 5.176, 13.891], [2.937, 0.958, 13.654], [5.991, 3.998, 16.475], [10.473, 10.263, 18.609], [0.908, 2.179, 17.776], [1.433, 3.841, 13.052], [6.265, 7.94, 12.134], [4.431, 3.321, 13.919], [4.802, 5.832, 17.909], [0.133, 6.515, 15.953], [3.526, 8.333, 15.526], [7.077, 0.555, 16.017], [6.501, 2.889, 12.494], [0.73, 1.298, 14.756], [4.239, 9.257, 13.532], [10.008, 3.004, 14.239], [5.069, 0.296, 19.714]]}, "structure_after_r2SCAN": {"cell_angstrom": [10.5, 10.5, 29.0], "elements": "O O O Si O Si O Si O O O Si Si O Si O Si O O Si O O O Si Si O O O Si Si O Si O Si O Si O Si O Si O O Si O Si O O O O Si O O O O O O O O O O Si O Si O Si O O O O O Si O O O O O Hf O Hf Hf Hf Hf O O O O Hf O O Hf O O Hf O O Hf O O Hf O O O Hf O O O O Hf O Hf Hf O O O Hf O Hf O Hf O Hf O O Hf O O O O O O O O O O Hf Hf O Hf O Hf O O Hf O O Dy Sr O O O O O O O Dy Dy Sr Sr O O Dy Sr", "tags": "000101100101110000010110110111000110101010011011010010101100001101010001111121112211212122222212221121112121221222111212111222212112112122122112111111111111111111", "positions_angstrom": [[5.747, 2.725, 7.611], [1.735, 3.892, 5.642], [0.318, 4.396, 7.788], [6.36, 2.924, 9.068], [6.294, 5.914, 7.471], [3.811, 4.225, 10.435], [3.105, 2.832, 10.955], [0.259, 4.372, 6.161], [9.318, 0.576, 5.38], [7.667, 5.569, 12.368], [5.131, 6.697, 5.375], [9.392, 9.02, 10.887], [1.226, 4.844, 9.11], [1.125, 1.501, 11.586], [8.843, 1.992, 6.04], [10.344, 5.91, 5.758], [7.461, 5.685, 8.573], [9.013, 8.357, 6.02], [1.593, 8.544, 7.744], [6.638, 10.342, 10.324], [6.5, 4.325, 5.42], [5.641, 9.252, 9.633], [9.815, 10.083, 12.033], [5.953, 2.95, 6.022], [1.459, 8.012, 9.268], [8.885, 7.645, 11.546], [3.918, 0.04, 8.607], [0.708, 3.941, 10.376], [8.573, 5.365, 13.757], [4.199, 8.962, 8.952], [9.634, 3.344, 5.551], [9.035, 6.769, 6.222], [1.346, 0.962, 8.413], [1.575, 3.071, 11.469], [6.328, 9.037, 14.335], [6.416, 5.857, 5.841], [0.237, 8.771, 10.012], [2.049, 9.017, 6.262], [6.681, 1.455, 9.786], [10.226, 0.905, 8.444], [7.151, 6.445, 9.943], [4.352, 7.884, 7.714], [3.193, 3.701, 6.37], [1.058, 6.447, 9.3], [7.437, 6.907, 11.466], [0.735, 9.336, 5.404], [2.95, 8.39, 9.861], [2.85, 4.626, 9.162], [9.304, 1.963, 7.61], [5.708, 9.098, 12.874], [8.743, 6.346, 7.795], [9.842, 10.011, 7.717], [4.89, 0.937, 15.216], [4.4, 3.028, 5.457], [8.086, 9.641, 10.11], [3.531, 5.275, 6.851], [5.318, 3.68, 10.054], [3.842, 5.336, 11.549], [7.236, 1.981, 5.705], [2.794, 10.474, 6.369], [9.833, 9.723, 6.117], [7.792, 6.409, 5.267], [10.038, 1.125, 11.558], [9.209, 2.158, 12.424], [3.943, 6.858, 6.477], [9.732, 1.141, 9.949], [7.516, 4.09, 8.89], [10.181, 5.415, 13.673], [2.828, 7.73, 5.664], [3.059, 2.506, 7.492], [2.815, 0.906, 7.722], [6.213, -0.061, 11.91], [7.856, 7.024, 17.514], [8.204, 6.42, 14.922], [9.548, 9.317, 15.931], [2.35, 2.74, 19.522], [0.875, 5.3, 22.86], [5.97, 8.019, 19.631], [0.393, 0.353, 16.08], [9.0, 8.812, 17.84], [2.626, 7.964, 21.755], [7.874, 5.301, 22.86], [2.25, 6.814, 14.722], [6.143, 2.418, 19.623], [7.875, 6.553, 21.276], [2.474, 5.326, 18.517], [9.624, 7.964, 21.758], [6.112, 5.335, 19.658], [7.872, 3.829, 21.472], [6.121, 2.713, 21.762], [0.873, 9.079, 21.472], [9.623, 4.153, 23.287], [7.876, 0.048, 22.866], [7.872, 1.302, 21.284], [7.549, 10.025, 17.873], [0.874, 0.047, 22.866], [6.129, 9.401, 23.287], [2.624, 4.15, 23.289], [4.699, 2.825, 15.47], [9.509, 7.649, 19.585], [7.877, 9.082, 21.469], [9.316, 1.902, 16.173], [8.053, 6.004, 19.253], [7.846, 4.275, 17.966], [6.119, 1.345, 23.238], [4.028, 8.19, 17.439], [2.622, 6.593, 23.227], [2.413, 3.59, 17.553], [6.124, 6.596, 23.23], [4.373, 5.3, 22.858], [6.5, 5.861, 16.012], [4.371, 3.827, 21.47], [9.622, 9.399, 23.29], [9.626, 1.343, 23.238], [5.904, 3.817, 18.365], [9.896, 5.048, 19.084], [2.233, 8.959, 17.936], [2.622, 1.34, 23.24], [0.893, 6.334, 19.21], [6.122, 4.155, 23.284], [1.138, 1.182, 19.269], [4.263, 2.864, 17.553], [5.068, 6.332, 14.767], [2.622, 2.71, 21.765], [0.874, 6.552, 21.274], [4.374, 6.553, 21.274], [2.627, 9.398, 23.285], [8.19, 3.862, 14.172], [9.626, 6.594, 23.232], [0.712, 7.457, 17.539], [2.578, 7.698, 19.615], [0.874, 1.3, 21.283], [0.292, 4.448, 16.471], [2.787, -0.003, 18.992], [9.622, 2.712, 21.764], [4.555, 6.819, 19.072], [4.371, 1.301, 21.282], [6.127, 7.964, 21.756], [2.886, 3.753, 15.532], [4.376, 0.048, 22.865], [4.379, 9.08, 21.471], [9.864, 2.323, 19.397], [9.579, 3.287, 17.703], [0.874, 3.827, 21.472], [2.102, 9.642, 16.015], [3.329, 5.117, 13.678], [3.066, 0.907, 13.322], [6.286, 3.85, 16.099], [10.759, 10.06, 18.187], [1.124, 1.991, 17.327], [1.616, 3.673, 12.943], [6.229, 7.817, 11.974], [4.749, 3.317, 13.547], [5.156, 5.747, 17.47], [0.286, 6.574, 15.512], [3.873, 8.236, 15.156], [7.333, 0.25, 15.603], [6.834, 3.056, 12.366], [0.903, 1.191, 14.409], [4.105, 9.18, 13.066], [10.338, 3.122, 14.342], [5.389, 0.09, 19.276]]}, "notes_on_the_results": {"known_limit": "Where our DFT code holds a lanthanide's 4f shell in the core, it uses pslibrary's PAW files with an added f projector. That projector was set by agreement with VASP, so a repeat in VASP isn't wholly independent. "}, "run_times": ["melt and quench of 2 cells with the learned potential PET-MAD, 64 runs (162 atoms): 2,756 to 5,917 s each on 4 vCPUs (AMD EPYC, Intel Xeon).", "r²SCAN relaxation in our DFT code, 128 runs (162 atoms): 117 to 657 s each on 16 vCPUs (AMD EPYC, Intel Xeon).", "HSE06 single point in our DFT code, 3 runs (162 atoms): 577 to 1,061 s each on 16 vCPUs (AMD EPYC, Intel Xeon)."]}